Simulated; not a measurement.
{"formula": "Mn2Pd8Si", "space_group": "Immm", "property": "electric field gradients and quadrupole couplings", "method": {"name": "r²SCAN", "program": "our DFT code", "known_error": "In our tests on 74 crystals, none a known magnet or with a U, 83 quadrupole couplings lay typically 10% from the measured ones, but small ones can be far off, and in four salts with nearly degenerate d orbitals Fe's Mössbauer splittings were mostly 1.6 to 3 times too large."}, "notes": ["The gradients are for atoms at rest. Vzz is the tensor's principal value of largest size. A coupling is the size of eQVzz/h, for the isotope's tabulated quadrupole moment Q (Stone, IAEA, INDC(NDS)-0833, 2021). A site's number counts its element's sites in the structure's order.", "The gradients are those of the magnetic state, whose order, uneven filling of the orbitals or slight distortion can give a site a gradient or an asymmetry that the structure's symmetry forbids. Where it makes a site's atoms differ, the largest is given. An NQR line leaves out the hyperfine field of that order, which would split it.", "The remaining notes are on the crystal's structure and ground state.", "r²SCAN can give a metal moments that are too large, or that the real one lacks, and can choose the wrong order."], "caution": "Some of these results are doubtful; see the notes after them.", "values": {"sites": {"Mn": {"Vzz_1e21_V_per_m2": -0.79, "asymmetry": 0.31, "Vzz_axis": "along a", "isotope": "55Mn", "quadrupole_coupling_size_MHz": 6.34, "highest_NQR_line_MHz": 1.87}, "Pd1": {"Vzz_1e21_V_per_m2": 1.88, "asymmetry": 0.67, "isotope": "105Pd", "quadrupole_coupling_size_MHz": 30.1, "highest_NQR_line_MHz": 8.39}, "Pd2": {"Vzz_1e21_V_per_m2": -1.59, "asymmetry": 0.57, "isotope": "105Pd", "quadrupole_coupling_size_MHz": 25.4, "highest_NQR_line_MHz": 7.22}, "Pd3": {"Vzz_1e21_V_per_m2": 3.3, "asymmetry": 0.13, "isotope": "105Pd", "quadrupole_coupling_size_MHz": 52.7, "highest_NQR_line_MHz": 15.8}, "Si": {"Vzz_1e21_V_per_m2": 4.15, "asymmetry": 0.26}}}, "structure": {"cell": {"a": 4.425, "b": 5.649, "c": 13.264}, "sites": [["Mn", "4i", 0, 0, 0.1885], ["Pd", "4g", 0, 0.2475, 0], ["Pd", "4j", 0.5, 0, 0.3161], ["Pd", "8l", 0, 0.2596, 0.3651], ["Si", "2c", 0.5, 0.5, 0]], "relaxed_in": "r²SCAN", "starting_structure": "a calculated one from the Alexandria database"}, "ground_state": {"method": "r²SCAN", "program": "our DFT code", "energy_above_hull_meV_per_atom": 56, "magnetic_order": "antiferromagnetic"}, "notes_on_the_results": {"notes": ["By Löwdin's projections, Mn's d orbitals hold 5.41 electrons, and dxy + dx²−y² − (dxz + dyz)/2 − dz² is −0.01, with z along the axis of Vzz. These counts move charge from anions to cations, so they compare only between sites with like neighbours, and to about 0.03 electron. A positive imbalance makes Vzz more positive, but uneven p orbitals, which aren't counted, often outweigh it.", "The gradient at Pd1, Pd2 and Pd3 is what is left of large parts that cancel. In our repeats of gradients over 0.3 × 10²¹ V/m² that passed our other checks, our DFT code's and VASP's sizes differed by over a quarter at 3 of 36 sites of Pd and 12 of 55 of Pt.", "At Pd1, Pd2, Pd3 and Si, a coarser mesh of k-points may change the gradient by up to a quarter, or by 0.04 × 10²¹ V/m² where it is small."]}, "run_times": {"this_property": ["Our DFT code, r²SCAN single point with electric field gradients, 2 runs (22 atoms, spin-polarised): 2.1 min (270 k-points) and 4.6 min (576 k-points) on 16 vCPUs (Intel Xeon).", "Our DFT code, r²SCAN single point (22 atoms, 270 k-points, spin-polarised): 68 s on 16 vCPUs (AMD EPYC).", "Together these used 2.1 vCPU-hours."]}}